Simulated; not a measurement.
{"formula": "CuSeO3", "space_group": "Pnma", "property": "surface energy and band edges", "of": {"face": "(0 0 1)", "termination": "O, with 2 O at 1.33 Å beneath it as cut"}, "method": {"name": "r²SCAN on a slab, with HSE06 for the band edges that are marked so", "program": "dft", "known_error": "Magnets with a gap are untested, and on ten faces of other crystals ionisation energies were on average 0.8 eV too low in r²SCAN and 0.4 eV off in HSE06, and up to 1.7 and 1.1 too low."}, "notes": ["The slab was started in the crystal's magnetic order, and no other was tried at the face.", "The band edges are the crystal's own, and leave out the face's states in the gap.", "The moments are sizes, for each element's outermost atoms, however deep those lie. Each is within a sphere whose radius is about 0.4 of its atom's shortest bond, so a change in that bond at the face changes the value by that alone.", "The cut isn't flat, but goes round some atoms.", "The cut breaks 9.1 Cu–O (2.06 Å) bonds per nm², besides 9.1 Cu–O (2.60 Å) contacts, for the two new faces together.", "The slab's atoms weren't shaken in DFT, so any distortion that orders the orbitals at the face may have been missed. In our tests with a U on six faces whose ions have a choice of orbitals, shaking lowered two surface energies, by 12 and 23%.", "The slab is bare and stoichiometric. A learned potential (PET-OMat) chose its cut and starting positions, from which r²SCAN relaxed it, with its middle held. A reconstruction may have been missed.", "The remaining notes are on the crystal's structure and ground state.", "A real form can lie above another if it is made at high pressure or temperature. DFT can also misrank two forms, as r²SCAN puts rutile above anatase, and hcp Co above bcc.", "r²SCAN binds monovalent Cu in oxides too weakly against divalent Cu and the metal, by about 0.1 eV for each Cu atom in our test against measurement. So it makes Cu₂O unstable against CuO and Cu, though the real one is stable.", "r²SCAN can choose the wrong magnetic order, or give one to a crystal that really has none."], "caution": "Some of these results are doubtful; see the notes after them.", "structure": {"cell": {"a": 6.073, "b": 7.24, "c": 5.356}, "sites": [["Cu", "4a", 0, 0, 0], ["Se", "4c", 0.0453, 0.25, 0.4937], ["O", "4c", 0.068, 0.25, 0.1664], ["O", "8d", 0.2056, 0.0685, 0.5846]], "relaxed_in": "r²SCAN", "starting_structure": "a calculated one from the Materials Project", "slab": {"atoms": 60, "thickness_A": 16.1, "surface_cell": {"a": 6.07, "b": 7.24, "gamma": 90.0}}}, "values": {"surface_energy_J_per_m2": 0.23, "ionisation_energy_eV": 6.12, "electron_affinity_eV": 5.04, "ionisation_energy_hse06_eV": 6.98, "electron_affinity_hse06_eV": 3.87, "gap_at_face_eV": 0.97, "empty_surface_states_below_conduction_bottom_eV": 0.11, "tensile_surface_stress_averaged_over_directions_N_per_m": 0.0, "outer_atoms_move_out_from_slab_middle_A": {"O": -1.0}, "moment_within_spheres_of_topmost_atoms_μB": {"Cu": 0.65}, "their_moment_within_spheres_in_the_crystal_μB": {"Cu": 0.66}}, "ground_state": {"method": "r²SCAN", "program": "dft", "energy_above_hull_meV_per_atom": 16, "magnetic_order": "ferromagnetic"}, "notes_on_the_results": {"notes": ["Relaxing moves O atoms by up to 2.7 Å, so the values are of a face that has rearranged, and may no longer end as it was cut.", "The remaining notes are on the crystal's structure and ground state.", "The crystal lies 16 meV per atom above another structure of this formula, one from the Materials Project in space group Pbca.", "Without a U, the gap in r²SCAN of a compound with moments on an open d shell can be several times too narrow."]}, "run_times": {"this_property": ["The learned potential PET-OMat, first guess at the structure, which DFT may not use (20 atoms): 13 s on 4 vCPUs (AMD EPYC).", "The learned potential PET-OMat, screening and relaxations of candidate slabs, 4 runs: from 74 s (at most 96 atoms, 1 face) to 5.5 min (at most 96 atoms, 12 faces) on 16 vCPUs (Intel Xeon), summing to 11 min.", "r²SCAN relaxation in a fixed cell, 6 runs (spin-polarised, cell with vacuum): from 52 s (40 atoms, 9 k-points, 6 steps) to 4.0 min (100 atoms, 15 k-points, 5 steps) on 16 vCPUs (AMD EPYC), summing to 12 min.", "r²SCAN single point, 12 runs (spin-polarised): from 15 s (20 atoms, 140 k-points) to 3.7 min (100 atoms, 18 k-points, cell with vacuum) on 16 vCPUs, summing to 13 min.", "r²SCAN single point with band energies, 3 runs (spin-polarised, cell with vacuum): from 2.0 min (60 atoms, 20 k-points, bands at 16 k-points) to 9.0 min (100 atoms, 18 k-points, bands at 18 k-points) on 16 vCPUs (AMD EPYC), summing to 15 min.", "r²SCAN single point with band energies (20 atoms, 36 k-points, bands at 1 k-point, spin-polarised): 15 s on 4 vCPUs (AMD EPYC).", "HSE06 single point with band energies (20 atoms, 36 k-points, bands at 2 k-points, spin-polarised): 78 s on 16 vCPUs (Intel Xeon).", "HSE06 single point, 3 runs (spin-polarised, cell with vacuum): from 3.9 min (40 atoms, 9 k-points) to 6.2 min (60 atoms, 6 k-points) on 16 vCPUs (AMD EPYC), summing to 15 min.", "Together these used 18 vCPU-hours.", "These runs were for 3 cuts of its faces together."]}}